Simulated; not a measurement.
{"formula": "Cu4SiP8", "space_group": "I4_1/a", "property": "point defect", "of": {"defect": "O on P's site", "site": ["P", "16f", 0.0886, 0.1356, 0.3715]}, "method": {"name": "HSE06 supercell at one k-point, with the atoms held where r²SCAN left them after a search in PBEsol, and corrected for its size", "program": "VASP 6.6.1, with our DFT code for the band gap and the permittivities, our DFT code for the step to the valence-band top, and pydefect 0.10.1 for the correction", "known_error": "Twenty donors' levels were 0.13 eV from measured ones on average, but the eight deeper than 0.1 eV were 0.3 off and the worst 1.2. Any check of this hybrid's levels against measurement, here or in the notes, used r²SCAN's step from the supercell's highest filled level to the valence-band top. None was repeated with the hybrid's own step, which is used here. That step is calculated in our DFT code, and is taken to be the same in VASP."}, "notes": ["Charges from +1 to −1 were calculated, in a supercell of 78 atoms whose images lie 12.1 Å apart. There, at one mean-value k-point, away from Γ, VASP relaxed twelve defect structures with PBEsol, and then, with r²SCAN, the best at each charge that the defect held. A relaxation stops, often at its first step in the second functional, once it is predicted to gain under 4 meV more in the first or 8 meV in the second, and that gain is counted. One that runs out of steps may have up to 50 meV left. The size correction (after Kumagai and Oba) uses a static permittivity of 15.1 to 15.5 by axis. Of two sites it is on the one that is lowest at a charge of +1, by 0.72 eV in PBEsol. Its other charges were started only there, and on another site its levels may differ.", "Only the nearest neighbours are listed, so longer bonds may be left out.", "The remaining notes are on the crystal's structure and ground state.", "The gap in r²SCAN is typically 20 to 30% too narrow, by our tests."], "structure": {"origin_choice": 2, "cell": {"a": 12.182, "c": 5.7}, "sites": [["Cu", "16f", 0.0121, 0.0481, 0.6893], ["Si", "4a", 0, 0.25, 0.125], ["P", "16f", 0.0886, 0.1356, 0.3715], ["P", "16f", 0.1536, 0.4776, 0.1041]], "relaxed_in": "r²SCAN", "starting_structure": "a calculated one from the Materials Project"}, "values": {"host_band_gap_eV": 1.92, "stable_charges": [1, -1], "transition_levels": [{"charges": "+1/-1", "above_valence_band_eV": 0.95, "below_conduction_band_eV": 0.97}]}, "ground_state": {"method": "r²SCAN", "program": "our DFT code", "energy_above_hull_meV_per_atom": 8, "magnetic_order": "none"}, "notes_on_the_results": {"notes": ["VASP then ran HSE06 on three of the defect's structures and on the perfect cell, with the atoms held. Those are the states that were stable in r²SCAN or might become so, and the hybrid hasn't tested any other charge. The valence-band top is the perfect cell's highest level, moved by HSE06's own step from its k-point to the true top, and the gap of 1.9 eV is HSE06's by our DFT code. The step from the perfect cell's highest filled level to the valence-band top is 0.23 eV, by two HSE06 runs in our DFT code on r²SCAN's structures: the perfect supercell at its one k-point, and the crystal's own cell on a k-mesh. Having only one k-point shifts that level, usually downwards through the exact exchange, and counting the step from it cancels that error.", "As the Fermi level rises through the gap, the defect's charge goes from +1 to −1. (+1/−1) lies 0.95 eV above the valence-band top and 0.97 eV below the conduction-band bottom. It takes more than one electron at once (negative U), and there the charge 0 lies 0.58 eV higher.", "Counting from the valence-band top, the study from r²SCAN's energies, in the same gap, has (+1/−1) at 1.00 eV.", "At a charge of +1, it has 1 P at 1.67 Å and 1 Si at 1.73 Å, where P had 1 P at 2.18 Å, 1 Si at 2.25 Å and 3 Cu at 2.30 to 2.58 Å (of which 3 Cu are now 2.94 to 3.34 Å away), and lies 0.7 Å off the site. At a charge of −1, it has 1 Si at 1.63 Å and 2 Cu at 2.09 to 2.13 Å, where P had 1 P at 2.18 Å, 1 Si at 2.25 Å and 3 Cu at 2.30 to 2.58 Å (of which 1 Cu is now 3.41 Å away and 1 P is now 2.80 Å away), and lies 0.8 Å off the site."]}, "run_times": {"this_property": ["Our DFT code, r²SCAN single point (26 atoms, 24 k-points): 16 s on 4 vCPUs (AMD EPYC).", "Our DFT code, HSE06 single point with band energies (26 atoms, 45 k-points, bands at 4 k-points): 5.0 min on 16 vCPUs (AMD EPYC).", "Our DFT code, r²SCAN single point with band energies (26 atoms, 45 k-points, bands at 4 k-points): 15 s on 4 vCPUs (AMD EPYC).", "Our DFT code, r²SCAN DFPT Γ-point phonons, permittivity and Born charges with their ground state (26 atoms, 45 k-points, further k-points of its own for the field's response): 1.7 min on 16 vCPUs (AMD EPYC).", "pydefect, finite-size charge corrections, 13 runs: 2 to 3 s each on 4 vCPUs, summing to 29 s.", "Our DFT code, HSE06 single point of the perfect supercell for the step to the valence-band top (78 atoms, 1 k-point): 34 s on 16 vCPUs (Intel Xeon).", "Our DFT code, HSE06 single point with band edges for the step to the valence-band top (26 atoms, 45 k-points): 42 s on 16 vCPUs (Intel Xeon).", "Its runs, timed or not, include those on the perfect crystal, and the semilocal search for the defect's structures."]}}